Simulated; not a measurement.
{"formula": "BiIn2S4", "space_group": "Imma", "property": "core-level binding energy in X-ray photoemission", "of": {"line": "Bi 4f7/2"}, "method": {"name": "HSE06 without the valence electrons' spin–orbit coupling, with a core electron lifted to the Fermi level on one atom in a supercell of 56 atoms, and the valence electrons relaxed (ΔSCF)", "program": "dft", "known_error": "In our tests without moments, this calculation in HSE06 put 15 measured lines of elements past Ti too low by 0.4 to 2.8 eV, so only differences between one element's crystals should be set against measurements."}, "notes": ["The energies are the calculation's own, with no measured line to set their scale. In the supercell, the DFT code's search for a lower state of the electrons was off. Satellites, vibrations and surfaces are left out.", "The remaining notes are on the crystal's structure and ground state.", "Another structure of this formula, one built by analogy with a form of BiGa₂S₄, in space group P4/nnc, lies 79 meV per atom below the crystal."], "structure": {"cell": {"a": 7.875, "b": 8.095, "c": 11.25}, "sites": [["Bi", "4a", 0, 0, 0], ["In", "4c", 0.25, 0.25, 0.25], ["In", "4e", 0, 0.25, 0.6342], ["S", "8h", 0, 0.024, 0.2501], ["S", "8i", 0.2487, 0.25, 0.0102]], "relaxed_in": "r²SCAN+rVV10", "starting_structure": "a calculated one from the Alexandria database"}, "values": {"binding_energy_from_the_fermi_level_eV": 157.64, "counted_from": "the Fermi level"}, "ground_state": {"method": "r²SCAN+rVV10", "program": "dft", "energy_above_hull_meV_per_atom": 120, "magnetic_order": "none"}, "notes_on_the_results": {"notes": ["The same calculation in plain r²SCAN gives 158.79 eV. Part of that difference is the core's own, and alike in all of the element's crystals.", "The remaining notes are on the crystal's structure and ground state.", "Spin–orbit coupling takes the ground state's density of states at the Fermi level from 0.25 to 0.30 per eV per atom."]}, "run_times": {"this_property": ["HSE06 single point (14 atoms, 4×4×4 k-mesh): 34 s on 16 vCPUs (Intel Xeon).", "HSE06 ΔSCF core-level binding energy from a ground state and a spin-polarised core-hole run (56 atoms, 16 k-points): 68 min on 32 vCPUs (Intel Xeon).", "r²SCAN+rVV10 single point (14 atoms, 4×4×4 k-mesh): 12 s on 4 vCPUs (Intel Xeon).", "r²SCAN single point (14 atoms, 4×4×4 k-mesh): 15 s on 4 vCPUs (Intel Xeon).", "r²SCAN ΔSCF core-level binding energy from a ground state and a spin-polarised core-hole run (56 atoms, 16 k-points): 3.3 min on 16 vCPUs (Intel Xeon).", "Together these used 38 vCPU-hours."]}}